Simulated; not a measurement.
{"formula": "MgMnGe2O6", "space_group": "P2_1/c", "property": "Bader charges", "method": {"name": "r²SCAN+U (U = 1.7 eV on Mn), with Bader's analysis of the density", "program": "our DFT code", "known_error": "In our tests on over 100 crystals, our DFT code's and VASP's mean charges of an element differed by 0.01 e in the median, and by about 0.3 e at most, in perchlorates, where our DFT code's match a calculation with all the electrons."}, "notes": ["Sites are numbered by element in the order of the structure's list, and are given only where an element's atoms differ by 0.05 e or more.", "A Bader charge is not an oxidation state: in a salt it's usually smaller, and in an alloy it also counts how the atoms share the space.", "Our own script averages the atoms' charges, and gives any maximum of the density on a bond between two like atoms of a non-metal or metalloid to those atoms.", "The remaining notes are on the crystal's structure and ground state.", "In our tests on oxides of divalent Mn or Ni, the gap in r²SCAN with a U was mostly too narrow, by up to 1.8 eV.", "r²SCAN+U can choose the wrong magnetic order, or give one to a crystal that really has none."], "caution": "The crystal's structure or ground state is in some doubt; see the notes after the results.", "values": {"mean_charges_e": {"Mg": 1.77, "Mn": 1.57, "Ge": 2.46, "O": -1.38}, "charges_of_unlike_sites_e": {"O1": -1.34, "O2": -1.41, "O3": -1.39, "O4": -1.39, "O5": -1.39, "O6": -1.35}, "mean_basin_volumes_Å3": {"Mg": 4.9, "Mn": 9.7, "Ge": 7.9, "O": 14.7}}, "structure": {"cell": {"a": 9.848, "b": 9.178, "c": 5.415, "beta": 104.5}, "sites": [["Mg", "4e", 0.2419, 0.0114, 0.4484], ["Mn", "4e", 0.246, 0.6535, 0.4568], ["Ge", "4e", 0.0588, 0.1629, 0.8296], ["Ge", "4e", 0.4564, 0.1578, 0.2645], ["O", "4e", 0.1107, 0.1783, 0.1749], ["O", "4e", 0.124, 0.6571, 0.7473], ["O", "4e", 0.1417, 0.0205, 0.7255], ["O", "4e", 0.3618, 0.6562, 0.1683], ["O", "4e", 0.371, 0.5063, 0.7086], ["O", "4e", 0.3865, 0.2093, 0.5281]], "relaxed_in": "r²SCAN+U (U = 1.7 eV on Mn)", "starting_structure": "a calculated one from the Materials Project"}, "ground_state": {"method": "r²SCAN+U", "program": "our DFT code", "energy_above_hull_meV_per_atom": 21, "magnetic_order": "antiferromagnetic"}, "notes_on_the_results": {"notes": ["The remaining notes are on the crystal's structure and ground state.", "The crystal lies 21 meV per atom above another structure of this formula, one built by analogy with a form of CaMgGe₂O₆, in space group C2/c."]}, "run_times": {"this_property": ["Our DFT code, r²SCAN+U single point with Bader charges (40 atoms, 84 k-points, spin-polarised): 2.9 min on 16 vCPUs (Intel Xeon)."]}}